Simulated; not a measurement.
{"formula": "CaAl4S7", "space_group": "Pmn2_1", "property": "electric field gradients and quadrupole couplings", "method": {"name": "r²SCAN", "program": "dft", "known_error": "In our tests on 74 crystals, 83 quadrupole couplings of various elements lay typically 10% from the measured ones, and within 25% four times in five, though small ones can be far off."}, "notes": ["The gradients are for atoms at rest. Vzz is the tensor's principal value of largest size. A coupling is the size of eQVzz/h, for the isotope's tabulated quadrupole moment Q (Stone, IAEA, INDC(NDS)-0833, 2021). A site's number counts its element's sites in the structure's order.", "The remaining notes are on the crystal's structure and ground state.", "The gap in r²SCAN is typically 20 to 30% too narrow, by our tests."], "caution": "Some of these results are doubtful; see the notes after them.", "values": {"sites": {"Ca": {"Vzz_1e21_V_per_m2": -0.43, "asymmetry": 0.65, "isotope": "43Ca", "quadrupole_coupling_size_MHz": 0.42, "highest_NQR_line_MHz": 0.086}, "Al1": {"Vzz_1e21_V_per_m2": -1.54, "asymmetry": 0.73, "Vzz_axis": "at 14° to its shortest bond (to S)", "isotope": "27Al", "quadrupole_coupling_size_MHz": 5.45, "highest_NQR_line_MHz": 1.51}, "Al2": {"Vzz_1e21_V_per_m2": -2.37, "asymmetry": 0.37, "Vzz_axis": "at 18° to its shortest bond (to S)", "isotope": "27Al", "quadrupole_coupling_size_MHz": 8.39, "highest_NQR_line_MHz": 2.45}, "S1": {"Vzz_1e21_V_per_m2": -5.92, "asymmetry": 0.86, "isotope": "33S", "quadrupole_coupling_size_MHz": 9.94, "highest_NQR_line_MHz": 5.55}, "S2": {"Vzz_1e21_V_per_m2": -7.61, "asymmetry": 0.56, "isotope": "33S", "quadrupole_coupling_size_MHz": 12.8, "highest_NQR_line_MHz": 6.71}, "S3": {"Vzz_1e21_V_per_m2": -5.69, "asymmetry": 0.84, "isotope": "33S", "quadrupole_coupling_size_MHz": 9.55, "highest_NQR_line_MHz": 5.3}, "S4": {"Vzz_1e21_V_per_m2": -6.64, "asymmetry": 0.07, "isotope": "33S", "quadrupole_coupling_size_MHz": 11.1, "highest_NQR_line_MHz": 5.57}}}, "structure": {"cell": {"a": 15.141, "b": 6.278, "c": 5.874}, "sites": [["Ca", "2a", 0, 0.0209, 0], ["Al", "4b", 0.1206, 0.6591, 0.4576], ["Al", "4b", 0.2449, 0.179, 0.4715], ["S", "2a", 0, 0.8483, 0.5534], ["S", "4b", 0.1178, 0.3222, 0.5705], ["S", "4b", 0.1235, 0.6953, 0.0758], ["S", "4b", 0.2535, 0.1712, 0.0809]], "relaxed_in": "r²SCAN", "starting_structure": "a guess, made by putting other elements into a known structure and scaling its cell"}, "ground_state": {"method": "r²SCAN", "program": "dft", "energy_above_hull_meV_per_atom": 67, "magnetic_order": "none"}, "notes_on_the_results": {"notes": ["By Löwdin's projections, Al1's p orbital along the axis of Vzz holds 0.56 electrons, and the two across it 0.52 each on average; Al2's p orbital along the axis of Vzz holds 0.58 electrons, and the two across it 0.51 each on average. These counts move charge from anions to cations, so they compare only between sites with like neighbours, and to about 0.03 electron. In our tests an imbalance of under 0.2 electron followed the gradient poorly.", "Where the asymmetry is near 1, Vzz's sign and axis say little.", "The remaining notes are on the crystal's structure and ground state.", "The crystal's relaxation moved far from the starting structure.", "Another structure of this formula, one built by analogy with a form of BaAl₄S₇, in space group Pmn2_1 too but with its atoms arranged differently, lies 15 meV per atom below the crystal."]}, "run_times": {"this_property": ["r²SCAN single point with electric field gradients (24 atoms, 80 k-points): 19 s on 16 vCPUs (Intel Xeon).", "r²SCAN single point (24 atoms, 80 k-points): 38 s on 16 vCPUs (Intel Xeon).", "Together these used 15 vCPU-minutes."]}}